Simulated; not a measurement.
{"film": "amorphous LaAlO₃", "guest": "V", "method": "Plane-wave PAW DFT in our DFT code, at Γ, in fixed periodic cells with one added atom of the guest. Many starts were proposed by a learned potential, and r²SCAN found every structure here, with a cutoff of 330 eV, coarse grids and a held total spin. Energies are single points at those structures, with a free spin and the program's search for lower electronic states, in r²SCAN, r²SCAN+rVV10 and PBEsol at 570 eV, and in HSE06 and DD-PBE0 at 510 eV. (The cutoffs are smooth, and the program's warnings quote their upper ends, 10% higher.) Another method may prefer another site, spin or path than r²SCAN's. DD-PBE0 is PBE0 with 1/ε∞ of exact exchange, here 0.29. A full shell with a wide gap was tested for a magnetic state only in r²SCAN. There is no spin–orbit coupling, and no thermal or zero-point term. A cell's highest filled and lowest empty Kohn–Sham levels are given where they lie at the guest, shifted for its images, which can put them outside the gap.", "cells": "The film is modelled by 6 periodic cells, with no surface, which were chosen from 8 for a low energy and a wide gap. First the learned potential PET-MAD-S 1.6 quenched them from the melt at a median rate of about 60 K/ps, with springs to keep hot anions from pairing. r²SCAN, in an earlier build of our DFT code, then aged each by keeping whichever of over 100 local disturbances lowered it, and r²SCAN+rVV10 relaxed it to zero stress. This record uses 2 of them.", "check_against_measurements": "We found no measured energy of solution or charge level to check these against. Ten ions' bonds in silica, two silicate glasses and As₂Se₃ were a mean of 3.7% from those in X-ray absorption, and mostly too long, which missed our mark of 3%. The measured ions have compensating charges nearby, which these lack, and six are in a glass of another composition.", "known_errors": "Cells scatter by a median 0.14 eV, and in 10 trials another seed's first search moved the stablest energy by a mean of 0.15 eV (each about 6% of a typical one), and at worst by 0.65 eV. In cells four times as large, 9 energies at charge +1 moved by a mean of 0.02 eV (about 1%), 16 at +2 by 0.10 eV (2%), and 10 at higher charges by 0.25 eV (5%), and at worst by 0.53 eV. About a tenth of charged sites have a potential that is centred away from the guest, and can be further off. VASP's r²SCAN, at the same structures, differed from 21 energies of solution by a mean of 0.04 eV (1.5%). A search twice as hard found a site over 0.1 eV lower for 16 of 81 charges, and ended that much higher for 3. Real films have rarer and deeper sites, and other defects, than a few small cells do, and their density may differ.", "film_alone": {"atoms_in_a_cell": {"Al": 21, "La": 21, "O": 63}, "density_g_per_cm3": 4.99, "r²SCAN_permittivity_at_Γ_as_a_median_of_three_cells": {"static": 16.14, "optical": 3.48}, "gap_at_Γ_eV": {"r²SCAN": 4.15, "r²SCAN+rVV10": 4.06, "PBEsol": 3.61, "HSE06": 5.2, "DD-PBE0": 6.3}}, "definitions": "An energy of solution is that of moving one atom from its own crystal (bcc V, relaxed in each semilocal method on a dense mesh), or from the vacuum, to the lowest site found in a cell. Any electrons go to or from the middle of that method's gap. A real contact sets another Fermi level, and each eV higher adds the charge × 1 eV, so a negative energy needn't mean that the metal dissolves. A charge is the whole cell's, and needn't be the guest's oxidation state. Its images are corrected by Kumagai and Oba's scheme. Charges from 0 to +5 were tried. A learned potential relaxed over 100 starts in a cell, in its voids and its bonds, and at each charge r²SCAN relaxed the lowest few and some others. In cell 1 r²SCAN also started from low sites found there for Au, Fe and W. In cell 2 r²SCAN also started from low sites found there for Ru, Mg and Co. The guest replaces no atom, so a slow reaction with the film could end lower. A charge has values only if r²SCAN leaves no loose electron, hole or spin in the film in at least half of the cells, though the film's own bonds may take up or give a pair of electrons. A level under 0 or over the gap lies in a band. Two of the film's atoms count as bonded up to 0.33 Å over their covalent radii's sum, unless both are Si, Ge, B or P and they share two or more N, O or C neighbours. A bond is listed as broken or made only if their distance also changes by over 0.5 Å, and a metal's contacts with metals, Si or Ge aren't listed.", "stablest_charge_at_mid-gap": {"r²SCAN": "+3", "r²SCAN+rVV10": "+3", "HSE06": "+3", "DD-PBE0": "+3"}, "its_mean_energy_of_solution_eV": {"from_its_crystal": {"r²SCAN": -1.5, "r²SCAN+rVV10": -1.72}, "from_the_free_atom": {"r²SCAN": -6.15, "r²SCAN+rVV10": -6.64, "PBEsol": -6.73, "HSE06": -6.17, "DD-PBE0": -6.4}}, "references'_moments_μB": {"the_free_atom": 5.0}, "mean_charge_levels_over_the_valence_edge_eV": {"r²SCAN": {"+3/+2": 2.56}, "r²SCAN+rVV10": {"+5/+4": 0.79, "+3/+2": 2.55}, "PBEsol": {"+5/+4": 1.0, "+4/+3": 1.75, "+3/+2": 2.51}, "HSE06": {"+5/+4": 1.17, "+4/+3": 2.0, "+3/+2": 3.27}, "DD-PBE0": {"+5/+4": 1.64, "+4/+3": 2.5, "+3/+2": 3.86}}, "methods_agree_on": {"the_stablest_charge": true, "the_sign_from_its_crystal": true, "the_sign_from_the_free_atom": true}, "by_charge": {"+2": {"mean_from_its_crystal_eV": {"r²SCAN": -1.01, "r²SCAN+rVV10": -1.21, "PBEsol": -0.05}, "mean_from_the_free_atom_eV": {"r²SCAN": -5.66, "r²SCAN+rVV10": -6.12, "PBEsol": -6.02, "HSE06": -5.51, "DD-PBE0": -5.69}, "r²SCAN_lowest_sites": {"cell 1": {"charge_correction_in_that_eV": 0.27, "film's_bonds_changed": {"broken": {"Al–O": 1, "La–O": 8}, "made": {"La–O": 12}}, "neighbours_Å": "O 2.01, O 2.06, O 2.07, O 2.16, O 2.26", "guest's_Bader_charge_e": 1.51, "cell's_moment_μB": 3.0, "guest's_Hirshfeld_moment_μB": 2.49, "highest_filled_level": {"over_the_film's_valence_edge_eV": 2.28, "share_on_the_guest": 0.78}, "lowest_empty_level": {"over_the_film's_valence_edge_eV": 3.58, "share_on_the_guest": 0.42}}, "cell 2": {"charge_correction_in_that_eV": 0.4, "film's_bonds_changed": {"broken": {"La–O": 4}, "made": {"La–O": 4}}, "neighbours_Å": "O 1.90, O 2.05, O 2.08, O 2.12, O 2.31", "cell's_moment_μB": 3.0, "guest's_Hirshfeld_moment_μB": 2.4, "highest_filled_level": {"over_the_film's_valence_edge_eV": 2.02, "share_on_the_guest": 0.78}}}}, "+3": {"mean_from_its_crystal_eV": {"r²SCAN": -1.5, "r²SCAN+rVV10": -1.72}, "mean_from_the_free_atom_eV": {"r²SCAN": -6.15, "r²SCAN+rVV10": -6.64, "PBEsol": -6.73, "HSE06": -6.17, "DD-PBE0": -6.4}, "r²SCAN_lowest_sites": {"cell 1": {"charge_correction_in_that_eV": 0.74, "film's_bonds_changed": {"broken": {"Al–O": 1, "La–O": 11}, "made": {"La–O": 12}}, "neighbours_Å": "O 1.90, O 1.94, O 2.01, O 2.04, O 2.12", "guest's_Bader_charge_e": 1.9, "cell's_moment_μB": 2.0, "guest's_Hirshfeld_moment_μB": 1.74, "highest_filled_level": {"over_the_film's_valence_edge_eV": 0.97, "share_on_the_guest": 0.73}, "lowest_empty_level": {"over_the_film's_valence_edge_eV": 2.24, "share_on_the_guest": 0.76}}, "cell 2": {"charge_correction_in_that_eV": 0.86, "film's_bonds_changed": {"broken": {"La–O": 5}, "made": {"La–O": 4}}, "neighbours_Å": "O 1.86, O 1.88, O 2.01, O 2.03, O 2.19, O 2.77", "guest's_Bader_charge_e": 1.84, "cell's_moment_μB": 2.0, "guest's_Hirshfeld_moment_μB": 1.7, "highest_filled_level": {"over_the_film's_valence_edge_eV": 1.67, "share_on_the_guest": 0.72}, "lowest_empty_level": {"over_the_film's_valence_edge_eV": 3.22, "share_on_the_guest": 0.57}, "atoms_within_3.6_Å_of_the_guest_xyz": "O -0.69 -1.72 0.18; O -0.17 0.32 -1.84; O 0.00 1.34 1.50; O 1.91 0.64 -0.26; O -2.09 0.63 0.12; Al -1.68 0.99 1.79; O 1.63 -1.38 1.76; Al 2.75 -0.62 0.61; Al -0.11 -0.86 -3.15; La -2.13 1.80 -1.97; La 0.79 3.31 0.41; La 0.93 -3.31 0.47; La -3.07 -1.58 0.38; O 0.26 -2.45 -2.48; O -2.23 -0.45 2.67"}}}}, "charges_with_no_value": {"0": "In r²SCAN an electron lies in the film, away from the guest, in most or all of the cells.", "+1": "In r²SCAN an electron lies in the film, away from the guest, in most or all of the cells."}, "run_times": ["the guest's starting places, by geometry alone, 2 runs: 7 to 9 s each on 4 vCPUs (AMD EPYC 9755).", "relaxations with a learned potential, and not DFT, 24 runs (106 atoms): 3 to 26 s each on one shared H100.", "relaxations at each charge, in r²SCAN at the searches' cutoff, in our DFT code, 2 runs (106 atoms): 214 to 244 s each on one H100.", "relaxations at each charge, in r²SCAN at the searches' cutoff, in our DFT code, 9 runs (106 atoms): 476 to 2,626 s each on 4 vCPUs (AMD EPYC 9755).", "relaxations of the film with the guest taken out, in r²SCAN at the searches' cutoff, in our DFT code, 6 runs (105 atoms): 349 to 1,201 s each on 4 vCPUs (AMD EPYC 9755).", "single points in r²SCAN, with the search for lower states, in our DFT code, 5 runs (105 atoms): 84 to 332 s each on 8 vCPUs (AMD EPYC 9755).", "single points in r²SCAN, then r²SCAN+rVV10, then PBEsol, with the search for lower states, in our DFT code, 10 runs (105 to 106 atoms): 85 to 551 s each on 8 vCPUs (AMD EPYC, AMD EPYC 9755, Intel Xeon).", "single points in HSE06, then DD-PBE0, with the search for lower states, in our DFT code, 2 runs (105 atoms): 16 to 19 s each on one H200.", "single points in HSE06, then DD-PBE0, with the search for lower states, in our DFT code, 8 runs (106 atoms): 16 to 49 s each on one H100.", "the free atom in r²SCAN, in our DFT code (1 atoms): 92 s on 8 vCPUs (AMD EPYC).", "the free atom in r²SCAN+rVV10, in our DFT code (1 atoms): 97 s on 8 vCPUs (AMD EPYC).", "the free atom in PBEsol, in our DFT code (1 atoms): 85 s on 8 vCPUs (AMD EPYC).", "the free atom in HSE06, in our DFT code (1 atoms): 114 s on 8 vCPUs (AMD EPYC).", "the free atom in DD-PBE0, in our DFT code (1 atoms): 331 s on 8 vCPUs (AMD EPYC 9755).", "the guest's own crystal, relaxed in r²SCAN, in our DFT code (1 atoms): 15 s on 8 vCPUs (AMD EPYC).", "the guest's own crystal, relaxed in r²SCAN+rVV10, in our DFT code (1 atoms): 14 s on 8 vCPUs (AMD EPYC).", "the guest's own crystal, relaxed in PBEsol, in our DFT code (1 atoms): 9 s on 8 vCPUs (AMD EPYC)."]}